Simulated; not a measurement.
{"formula": "MgAu2Ga", "space_group": "P6_3/mmc", "property": "Seebeck coefficient against doping and temperature", "of": {"carriers": "electrons"}, "method": {"name": "Boltzmann equation at a constant relaxation time, on HSE06's bands with spin–orbit coupling, as our own script fitted them to its levels and r²SCAN's", "program": "The DFT code and BoltzTraP2 26.3.1", "known_error": "In our tests on five undoped semimetals at 300 K, it had the wrong sign in two, and missed the measured coefficients by 8 to 79 μV/K, while it gave another, Fe₂VAl, a false gap of about 1 eV. In later tests with the DFT code on ScAs and WSi₂, whose bands overlap by over 1 eV, it had the right signs, and missed their small coefficients by up to 7 μV/K. Our only test on a doped crystal whose bands overlap by over 0.1 eV in r²SCAN was Cu₃SbSe₄, which is really a semiconductor, and there it missed measured coefficients by up to 370 μV/K."}, "notes": ["Each mass is that of one parabolic band with as many electrons and the same conductivity or Seebeck coefficient. Those are of the electrons alone, and count the undoped crystal's own among them. The Seebeck mass is null where no such band was found.", "The values without an axis are for grains of all orientations side by side.", "While one sign of carrier conducts, the coefficient depends on how the relaxation time changes with energy, and not on its length. The second set of values has scattering in proportion to the density of states, which in doped crystals missed measurements by more, nearly always falling short, and sometimes had the wrong sign. Among undoped semimetals it had the measured sign in CoSi, NbP, NbAs, TaAs and ScAs, but on r²SCAN's bands not in Fe₂VAl.", "Doping only moves the Fermi level in the static crystal's bands, which is crude at 10²¹ per cm³. Phonon drag and polarons are left out, and whether the crystal can be so doped or so heated isn't calculated."], "caution": "Some of these results are doubtful; see the notes after them.", "values": {"seebeck_coefficient_microvolt_per_K": null}, "structure": {"cell": {"a": 4.387, "c": 8.682}, "sites": [["Mg", "2c", "1/3", "2/3", 0.25], ["Au", "4f", "1/3", "2/3", 0.5897], ["Ga", "2a", 0, 0, 0]], "relaxed_in": "r²SCAN", "starting_structure": "a measured one from the Crystallography Open Database"}, "ground_state": {"method": "r²SCAN", "program": "dft", "energy_above_hull_meV_per_atom": 0, "magnetic_order": "none"}, "notes_on_the_results": {"notes": ["The interpolation misses further points by about 18 meV, which is more than our check allows. So the figures are only a guide, and aren't counted as this crystal's values.", "The bands are r²SCAN's, corrected by a fit to HSE06's own levels at 62 k-points. Near the edges the fit misses a point that is left out of it by about 29 meV, on average.", "The bands have an overlap of 4.47 eV, against an overlap of 4.09 eV in r²SCAN with spin–orbit coupling. A narrow gap or an overlap can change much with the method, and these results with it. HSE06 was made self-consistent on a thin k-mesh, which can widen a narrow gap by about 0.05 eV.", "Within 0.3 eV of their bottom, the conduction bands have minima at K (2 valleys) and at a point near k = (0.39, 0.23, 0) (6 valleys, 0.14 eV higher). Here k is in the reciprocal axes of the conventional cell. Valleys with a barrier of under 15 meV between them count as one.", "BoltzTraP2 interpolated the bands from 722 k-points that symmetry leaves distinct, and misses further points in and around the overlap by about 18 meV.", "If the real crystal has a gap, even HSE06 may leave it too narrow or closed, since the structure was relaxed without one, which can move the bonds that set it.", "The undoped crystal's own electrons and holes change the coefficient by 10 μV/K or more up to 10²¹ per cm³ at 300 K, up to 10²¹ at 600 K and up to 10²¹ at 900 K, and the second set's often at heavier doping and lower temperature too. Those values, of which some even have their sign reversed, hang on the overlap, and on giving electrons and holes the same relaxation time.", "The undoped values hang on the overlap, and the coefficient above all on the assumption that electrons and holes have the same relaxation time. At 300, 600 and 900 K the two sets disagree even in its sign, so the bands alone don't settle it.", "No doping that was calculated gives the coefficient the carriers' own sign, so they have no power factor."]}, "run_times": {"this_property": ["r²SCAN+SOC single point with band energies, 12 runs (8 atoms, 500 k-points): from 13 s (bands at 8 k-points) to 33 s (bands at 85 k-points) on 16 vCPUs (AMD EPYC), summing to 4.4 min.", "Gaussian-process model of a hybrid's correction to the bands, 5 runs: 1 to 2 s each on 4 vCPUs (AMD EPYC), summing to 6 s.", "HSE06+SOC single point with band energies, 4 runs (8 atoms, 32 k-points, light settings): from 3.7 min (bands at 12 k-points) to 6.5 min (bands at 18 k-points) on 16 vCPUs (AMD EPYC), summing to 19 min.", "BoltzTraP2, band interpolation and Boltzmann transport (8 atoms, 12 bands, 722 irreducible k-points): 50 s on 4 vCPUs (AMD EPYC).", "BoltzTraP2, band interpolation and search for valleys (8 atoms, 12 bands, 722 irreducible k-points): 38 s on 4 vCPUs (AMD EPYC).", "Together these used 6.4 vCPU-hours."]}}